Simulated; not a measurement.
{"material": "amorphous Zn₆₂Ga₃₈ oxide", "nominal_atomic_percent": {"Ga": 17.35, "O": 54.34, "Zn": 28.31}, "how_its_cells_were_made": "The learned potential PET-MAD-S 1.6 cooled 6 melts of about 102 atoms (starting temperature 2700 to 3200 K) at 59 to 71 K/ps, with its pressure corrected to DFT's, to 45% of their starting temperature, and then to 300 K in a few ps. VASP, in r²SCAN+rVV10 without spin, then relaxed each glass's atoms and volume at 0 K. Springs kept the hot anions from pairing. So fast a quench leaves more disorder than a real glass has, and the composition may really crystallise or unmix.", "cells": 6, "density": {"method": "The volume that VASP's r²SCAN+rVV10 gave after the learned potential's quench.", "known_error": "It was 4% from the measured density (root mean square) in 45 oxide glasses and dense films.", "g_per_cm3": 5.37}, "thermal_conductivity": {"method": "Calculated by the harmonic theory of Allen and Feldman, in r²SCAN+rVV10 without spin, by our plane-wave PAW DFT code. That relaxed each cell's atoms again at its volume, to 0.003 eV/Å, and found its force constants by perturbation theory, at 500 eV and Γ. They were interpolated to 4×4×4 wavevectors, with the long-ranged forces of the Born charges. A mode's diffusivity sums its couplings to the others by the heat flux, and we gave that sum's delta function a Gaussian's standard deviation of 0.93 to 1 meV, which is four spacings of the lower half of the modes. The modes have Bose–Einstein statistics, and the structure is frozen at every temperature. Anharmonicity, the long free paths of sound waves, any electrons' heat and a film's interfaces are left out.", "known_error": "It usually reads low, and it failed its check on films. For about 55 bulk oxide glasses at room temperature, it gave a median 0.8 of the measured value, and 0.65 to 1.1 for eight in ten. About a quarter of those were measured as diffusivities, which we multiplied by our own heat capacities. For 19 oxide and nitride films the median was 0.8 too, but that range was 0.5 to 1.6, and it predicted the changes between one laboratory's films no better than assuming none. In–Zn and In–Ga–Zn oxides read 0.45 to 0.75, and no oxide of Hf or Zr could be checked. Other temperatures are nearly unchecked, and the cold values can be much lower still, as Si₃N₄'s was at 100 K.", "numerical_tests": "In tests on three to fourteen oxide cells each, other k-points, a higher cutoff or HSE06 moved the value at 300 K by under 2%. Twice the atoms moved Al₂O₃'s by 2%, and SiO₂'s by −1 ± 8%. VASP's force constants, with our own sum, agreed within 3% in two cells.", "cautions": ["Some of these results are doubtful; see the notes after them."], "at_300_k_w_per_m_k": 0.795, "its_standard_error_over_the_cells": 0.01, "by_cell_at_300_k_w_per_m_k": {"1": 0.734, "2": 0.8, "3": 0.786, "4": 0.829, "5": 0.799, "6": 0.823}, "thermal_diffusivity_at_300_k_mm2_per_s": 0.3, "by_temperature_w_per_m_k": {"100 K": 0.481, "150 K": 0.613, "200 K": 0.698, "250 K": 0.756, "300 K": 0.795, "400 K": 0.843, "500 K": 0.869, "600 K": 0.884}, "notes_on_the_results": {"cautions": ["In cell 5, the Bragg reflections are near or over our limit for a glass, so there may be some crystalline order."]}}, "minimum_thermal_conductivity": {"method": "Cahill and Pohl's formula, for comparison, with the speeds of sound from Voigt's averages of VASP's r²SCAN+rVV10 elastic constants. For those a learned potential proposed how the ions follow a strain.", "known_error": "For about 75 oxides and nitrides, the value at 300 K was a median 1.0 times the measured one, and 0.7 to 1.6 for eight in ten. Such cells' Young's moduli average about a fifth under the measured ones, so the speeds are probably a tenth low.", "longitudinal_and_transverse_speeds_km_per_s": [5.13, 2.56], "at_300_k_w_per_m_k": 0.96, "at_high_temperature_w_per_m_k": 1.1}, "thermodynamics": {"method": "Our harmonic sums over the same r²SCAN+rVV10 modes of our DFT code, at constant volume.", "known_error": "They weren't checked against measurements. They leave out anharmonicity, expansion, the glass transition and the configurational entropy.", "heat_capacity_j_per_g_k": {"100 K": 0.229, "150 K": 0.325, "200 K": 0.399, "250 K": 0.454, "300 K": 0.494, "400 K": 0.545, "500 K": 0.573, "600 K": 0.59}, "vibrational_entropy_at_300_k_j_per_k_and_mole_of_atoms": 22.0, "zero_point_energy_mev_per_atom": 63.2}, "vibrations": {"method": "Our sums over the same harmonic r²SCAN+rVV10 modes and Allen–Feldman diffusivities of our DFT code, with the cells pooled. A participation ratio is 1 where all atoms share a mode's energy equally.", "known_error": "They weren't checked against measurements. In four cells of various glasses, VASP's wavenumbers agreed within about 5 cm⁻¹ (root mean square). So small a cell describes the lowest band poorly, and overstates a localised mode's participation ratio.", "columns": ["per cent of the modes", "their mean diffusivity in mm²/s", "per cent of the conductivity at 300 K", "their mean participation ratio at Γ", "per cent of the infrared intensity at Γ, by the Born charges of every cell"], "by_wavenumber_per_cm": {"0 to 50": [1.9, 0.795, 6.4, 0.19, 0.3], "50 to 100": [9.7, 0.458, 18.8, 0.32, 1.1], "100 to 150": [13.3, 0.406, 22.5, 0.36, 2.4], "150 to 200": [10.1, 0.373, 15.3, 0.4, 3.5], "200 to 250": [8.2, 0.321, 10.3, 0.41, 4.4], "250 to 300": [7.3, 0.223, 6.1, 0.37, 5.1], "300 to 350": [6.3, 0.154, 3.4, 0.3, 8.1], "350 to 400": [5.3, 0.149, 2.6, 0.21, 10.9], "400 to 450": [5.0, 0.182, 2.8, 0.19, 14.4], "450 to 500": [5.4, 0.19, 2.9, 0.19, 13.4], "500 to 550": [5.9, 0.189, 2.9, 0.21, 11.4], "550 to 600": [6.2, 0.173, 2.5, 0.2, 8.4], "600 to 650": [5.5, 0.162, 1.9, 0.17, 7.0], "650 to 700": [4.7, 0.143, 1.3, 0.13, 5.0], "700 to 750": [3.1, 0.076, 0.4, 0.07, 2.5], "750 to 800": [1.8, 0.037, 0.1, 0.04, 1.8], "800 to 850": [0.3, 0.009, 0.0, 0.02, 0.2], "850 to 900": [0.1, 0.004, 0.0, 0.02, 0.1]}}, "dielectric_response": {"method": "Perturbation theory in r²SCAN+rVV10 by our DFT code, on a shifted 2×2×2 mesh, with the ions' part from the harmonic modes at Γ. One soft mode can dominate that part in a cell, so these are medians over every cell.", "known_error": "These weren't themselves checked against measurements. In 356 oxide cells both constants were a median 2% above those of a method in VASP, whose static constant erred by about 25% against measured oxides. That one was 1.6 to 1.8 times too high for five of nine films with much La or Zr, and only 0.4 to 0.6 of the four highest measured constants, those of Nb₂O₅, SrTa₂O₆, LaLuO₃ and a bismuth borate.", "electronic_dielectric_constant": 3.89, "static_dielectric_constant": 13.8, "mean_born_charges_e": {"Ga": 2.85, "O": -2.0, "Zn": 2.09}}, "run_times": ["r²SCAN+rVV10 relaxation, perturbation theory with a field and Allen–Feldman sums in our DFT code, 6 runs (96 to 103 atoms): 591 to 727 s each on 16 vCPUs (AMD EPYC)."]}